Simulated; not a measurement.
{"formula": "P2Se", "space_group": "P2_1/m", "property": "lattice thermal conductivity", "of": {"temperature_K": 600}, "method": {"name": "the phonons' Boltzmann equation with three-phonon, four-phonon and isotope scattering, and wave-like tunnelling between branches, on forces from r²SCAN+rVV10", "program": "The DFT code, phono3py 4.13 and FourPhonon 1.3, with our own scripts for the force constants", "known_error": "In our test of r²SCAN+rVV10 near 300 K on 14 crystals of layers or chains, and none of molecules, it was typically a factor of 1.4 from the measured value, and mostly too high."}, "notes": ["The conductivity is a mean over directions, for the perfect lattice as it is at 0 K, whether or not that survives to this temperature.", "The force constants were fitted to the forces in 244 randomly displaced supercells, with Born charges found by perturbation theory with r²SCAN.", "Across weak bonds the value is the least sure: in three layered crystals, other random supercells moved it by 11 to 24%, and the ratio of the best direction to the worst by up to 37%.", "The strongest bonds set the cubic forces' share, which says little of a loosely held atom.", "The carriers' medians are weighted by the heat that each mode carries, and that of the free path needn't be the product of the other two. These medians follow whichever modes still carry the heat, so more scattering can raise them.", "The carriers' speed along a direction is only its part that way, and the figures that name no direction are of the mean.", "Branches are counted from the lowest at each wavevector.", "The phonons' mesh has 1,881 wavevectors, and a listed mode's share of the heat is that of all its equivalent wavevectors together. The modes nearest Γ also stand for the longer waves that the mesh misses, so their shares, and those of the lowest frequencies, depend on the mesh. The four-phonon rates are sampled at random, so the lifetime and share of a mode that is scattered mostly that way can be far off.", "Tunnelling between branches is in the conductivity, and is left out of the shares of the heat and of the medians.", "An element's sites are numbered in the order in which the structure lists them.", "Wavevectors q are in the reciprocal axes of the conventional cell."], "caution": "The crystal's structure or ground state is in some doubt; see the notes after the results.", "structure": {"cell": {"a": 5.28, "b": 3.391, "c": 7.475, "beta": 107.5}, "sites": [["P", "2e", 0.0317, 0.25, 0.1048], ["P", "2e", 0.6186, 0.25, 0.133], ["Se", "2e", 0.311, 0.25, 0.6459]], "relaxed_in": "r²SCAN+rVV10", "starting_structure": "a calculated one from the Alexandria database"}, "values": {"conductivity_W_per_m_K": 4.1, "conductivity_by_axis_W_per_m_K": {"a": 2.3, "b": 9.4, "c": 0.95}, "principal_conductivities_W_per_m_K": [0.75, 2.3, 9.4], "isotopically_pure_conductivity_W_per_m_K": 4.2, "conductivity_in_100_nm_grains_W_per_m_K": 3.2, "conductivity_by_axis_within_one_100_nm_grain_W_per_m_K": {"a": 1.7, "b": 7.5, "c": 0.59}, "frequency_below_which_heat_is_carried_in_100_nm_grains_cm-1": {"50%": 85, "90%": 211}, "percent_of_heat_by_the_lowest_three_branches_in_100_nm_grains": 57, "lattice_thermal_diffusivity_mm2_per_s": 2.2, "isochoric_heat_capacity_MJ_per_m3_K": 1.88, "heat_carriers": {"median_free_path_nm": 17, "median_speed_km_per_s": 2.5, "median_lifetime_ps": 5.7, "percent_of_heat_capacity_that_carries_half_the_heat": 2.7}, "heat_carriers_along_the_best_direction": {"median_speed_km_per_s": 2.4, "median_lifetime_ps": 4.8, "percent_of_heat_capacity_that_carries_half_the_heat": 2.6}, "heat_carriers_along_the_worst_direction": {"median_speed_km_per_s": 1.5, "median_lifetime_ps": 28, "percent_of_heat_capacity_that_carries_half_the_heat": 0.1}, "frequency_below_which_heat_is_carried_cm-1": {"50%": 63, "90%": 196}, "percent_of_heat_by_frequency_cm-1": {"0 to 50": 40, "50 to 100": 24, "100 to 150": 19, "150 to 200": 6, "200 to 250": 3, "250 to 300": 2, "over 300": 5}, "percent_of_heat_by_branch": {"1": 17, "2": 17, "3": 31, "4": 8, "5": 4, "6": 5, "7 to 18": 18}, "modes_that_carry_the_most_heat": [{"branch": 3, "at": "q = (0, 1/19, 1/9)", "equivalent_wavevectors": 4, "frequency_cm-1": 38, "speed_km_per_s": 6.0, "lifetime_ps": 32, "percent_of_heat": 3.2}, {"branch": 3, "at": "q = (0, 1/19, 0)", "equivalent_wavevectors": 2, "frequency_cm-1": 35, "speed_km_per_s": 6.5, "lifetime_ps": 26, "percent_of_heat": 1.7}, {"branch": 3, "at": "q = (1/11, 1/19, 0)", "equivalent_wavevectors": 4, "frequency_cm-1": 43, "speed_km_per_s": 5.7, "lifetime_ps": 16, "percent_of_heat": 1.5}, {"branch": 3, "at": "q = (1/11, 1/19, −1/9)", "equivalent_wavevectors": 4, "frequency_cm-1": 43, "speed_km_per_s": 5.5, "lifetime_ps": 14, "percent_of_heat": 1.2}, {"branch": 1, "at": "q = (0, 1/19, 0)", "equivalent_wavevectors": 2, "frequency_cm-1": 15, "speed_km_per_s": 2.9, "lifetime_ps": 82, "percent_of_heat": 1.1}, {"branch": 3, "at": "q = (0, 1/19, 2/9)", "equivalent_wavevectors": 4, "frequency_cm-1": 44, "speed_km_per_s": 5.1, "lifetime_ps": 17, "percent_of_heat": 1.0}, {"branch": 3, "at": "q = (0, 0, 1/9)", "equivalent_wavevectors": 2, "frequency_cm-1": 15, "speed_km_per_s": 2.9, "lifetime_ps": 67, "percent_of_heat": 0.8}, {"branch": 3, "at": "q = (1/11, 1/19, 1/9)", "equivalent_wavevectors": 4, "frequency_cm-1": 46, "speed_km_per_s": 5.4, "lifetime_ps": 12, "percent_of_heat": 0.8}], "heat_capacity_weighted_anharmonic_linewidth_percent_of_frequency": 2.1, "cubic_forces_at_classical_thermal_displacements_percent_of_harmonic": 22, "four_phonon_percent_of_heat_carrying_phonons_scattering": 16, "tunnelling_percent_of_conductivity": 3}, "ground_state": {"method": "r²SCAN+rVV10", "program": "dft", "energy_above_hull_meV_per_atom": 38, "magnetic_order": "none"}, "notes_on_the_results": {"notes": ["The direction of the lowest principal value lies 4° from the normal to a and b.", "The conductivity would be 24% higher without four-phonon scattering, and 5% lower in the relaxation-time approximation.", "Our own correction for the longest sound waves, which phono3py's mesh samples poorly, gives 8% of the conductivity.", "The grains' walls are taken to scatter every phonon. The conductivity in grains includes 0.11 W/(m K) of tunnelling, which was calculated again with the walls' scattering added to the modes' widths. The values by axis within one grain include tunnelling.", "By the fitted force constants, the lowest optical mode at Γ is 79 cm⁻¹, moving the atoms mostly along a, with 97% of its kinetic energy on Se; and the lowest mode of the waves that double the cell, at q = (0, 0, 1/2), is 29 cm⁻¹, moving the atoms mostly along a, with 54% of its kinetic energy on Se and 46% on P (23% on P1 and 23% on P2). Under 40 cm⁻¹ the fit can be off by tens of cm⁻¹, and can hide a weak instability. A mode can be low because its atoms are heavy, so these shares needn't show which atom is held most loosely.", "A separate calculation of its harmonic spectrum, by frozen waves, found no imaginary mode at its own wavevectors.", "The remaining notes are on the crystal's structure and ground state.", "In r²SCAN+rVV10, a gap as narrow as this crystal's is often half the real one, or less."]}, "run_times": {"this_property": ["Drawing of randomly displaced supercells: 1 s on 4 vCPUs (AMD EPYC).", "r²SCAN+rVV10 single point, 248 runs: from 6 s (18 atoms, 36 k-points) to 27 s (30 atoms, 80 k-points) on 16 vCPUs (AMD EPYC), summing to 49 min.", "r²SCAN DFPT permittivity and Born charges with their ground state (6 atoms, 288 k-points, 1,152-point k-mesh for the density and further k-points of its own for the field's response): 88 s on 16 vCPUs (AMD EPYC).", "phono3py and FourPhonon, phonon Boltzmann transport with three-phonon scattering and randomly sampled four-phonon processes, after a fit of force constants to given forces (6 atoms, 1,881 three-phonon q-points): 4.5 min on 16 vCPUs (Intel Xeon).", "Together these used 15 vCPU-hours."]}}